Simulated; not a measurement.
{"formula": "NH4ScAs2O7", "space_group": "P2_1/c", "property": "point defect", "of": {"defect": "As vacancy", "site_is_one_of": [["As", "4e", 0.1321, 0.5937, 0.8298], ["As", "4e", 0.4411, 0.6332, 0.6915]]}, "method": {"name": "r²SCAN supercell at one k-point, searched from several starting structures in PBEsol, corrected for its size, and set against HSE06's band edges", "program": "VASP 6.6.1, with our DFT code for the band edges and the permittivity, and pydefect 0.10.1 for the correction"}, "notes": ["Charges from +3 to −5 were calculated, in a supercell of 120 atoms whose images lie 9.9 Å apart. There, at one mean-value k-point, away from Γ, VASP relaxed 44 defect structures with PBEsol, and then, with r²SCAN, the best at each charge that the defect held. A relaxation stops, often at its first step in the second functional, once it is predicted to gain under 4 meV more in the first or 8 meV in the second, and that gain is counted. One that runs out of steps may have up to 50 meV left. The size correction (after Kumagai and Oba) uses a static permittivity of 7.8 to 8.7 by axis.", "Each charge's spin was chosen at a k-point that splits degenerate levels, and in PBEsol unless another came close there, so a higher one may be the true one. Only the nearest neighbours are listed, so longer bonds may be left out.", "The remaining notes are on the crystal's structure and ground state.", "The gap in r²SCAN is typically 20 to 30% too narrow, by our tests."], "caution": "Some of these results are doubtful; see the notes after them.", "values": {"stable_charges": null, "transition_levels": null, "formation_energy_with_fermi_level_at_valence_band_top_eV": null, "formation_energy_with_fermi_level_in_mid_gap_eV": null}, "structure": {"cell": {"a": 7.826, "b": 10.795, "c": 8.851, "beta": 107.8}, "sites": [["N", "4e", 0.1793, 0.1552, 0.0542], ["H", "4e", 0.1075, 0.1221, 0.1264], ["H", "4e", 0.0989, 0.2122, -0.0314], ["H", "4e", 0.2113, 0.08, -0.0023], ["H", "4e", 0.2967, 0.1964, 0.1214], ["Sc", "4e", 0.238, 0.6055, 0.2591], ["As", "4e", 0.1321, 0.5937, 0.8298], ["As", "4e", 0.4411, 0.6332, 0.6915], ["O", "4e", 0.0054, 0.5153, 0.2749], ["O", "4e", 0.0822, 0.7315, 0.741], ["O", "4e", 0.1467, 0.5964, 0.019], ["O", "4e", 0.306, 0.6121, 0.5075], ["O", "4e", 0.3435, 0.5493, 0.8156], ["O", "4e", 0.3582, 0.0691, 0.776], ["O", "4e", 0.4591, 0.7199, 0.2565]], "relaxed_in": "r²SCAN", "starting_structure": "a measured one from the Crystallography Open Database"}, "ground_state": {"method": "r²SCAN", "program": "our DFT code", "energy_above_hull_meV_per_atom": 20, "magnetic_order": "none"}, "notes_on_the_results": {"notes": ["The perfect crystal gains by a distortion that a defect or a carrier set off in another calculation, so it is probably unstable at 0 K, and these numbers are for the undistorted form.", "The band edges are HSE06's, by our DFT code, 5.9 eV apart. Aligned by the mean electrostatic potential, HSE06's valence-band top lies 0.80 eV below r²SCAN's, and its conduction-band bottom 0.44 eV above r²SCAN's, whose gap is 4.64 eV with the supercell's settings. Unless it is said below, a deep level stays put while those edges move, so its depth changes by that edge's shift.", "The defect's levels aren't settled, since at a charge of −3 and −5 the whole cell rearranged. Started from the same rearrangement, the perfect supercell gains nothing that matters in PBEsol, so the rearrangement is the defect's own, and reaches too far for this cell.", "The study goes on without counting those runs of the defect, so none of the numbers below is settled. That leaves no calculated state at a charge of −5, though one there may be stable. It may lie far lower, so any formation energy below may be far too high, and any charge beyond those that were calculated is a guess. As the Fermi level rises through the gap, the defect's charge goes from +2 to 0, then −1, then −2, then −3. (+2/0) lies 1.50 eV above the valence-band top and 4.40 eV below the conduction-band bottom. It takes more than one electron at once (negative U), and there the charge +1 lies 0.36 eV higher. (0/−1) lies 3.17 eV above the valence-band top and 2.73 eV below the conduction-band bottom. (−1/−2) lies 4.10 eV above the valence-band top and 1.79 eV below the conduction-band bottom. (−2/−3) lies 4.70 eV above the valence-band top and 1.19 eV below the conduction-band bottom.", "At a charge of −3, its 4 nearest O (at first 1.64 to 1.76 Å away) move by up to 0.5 Å outwards and 0.3 Å inwards, and two O have formed a bond of 1.44 Å. At a charge of −2, with one unpaired electron and 98% of the atoms' spin on two O, one O atom nearby moves 2.3 Å, and then has 1 O at 1.32 Å, while one other O atom moves 1.3 Å. At a charge of −1, with two unpaired electrons and 95% of the atoms' spin on two O, one O atom nearby moves 1.7 Å, and then has 1 O at 1.23 Å, while one other O atom moves 1.3 Å. At a charge of 0, with one unpaired electron and 85% of the atoms' spin on two O, one O atom nearby moves 2.2 Å, into the empty site, and then has 2 O at 1.31 to 1.41 Å, while one other O atom moves 1.3 Å. At a charge of +2, with one unpaired electron and 77% of the atoms' spin on two O, one O atom nearby moves 1.5 Å, and then has 1 O at 1.24 Å, while 2 other O atoms move 0.9 to 1.4 Å, and 4 atoms have between them formed 2 O–O bonds of 1.24 to 1.36 Å.", "Formation energy, not settled: 7.16 eV with the Fermi level in mid-gap (4.17 eV at the valence-band top and 1.45 eV at the conduction-band bottom), with a chemical potential, counted from the element at 0 K, of −0.19 eV for As, in equilibrium with solid As₂O₃ from the Materials Project, solid H₂O from the Materials Project, solid Sc(OH)₃ from the Materials Project and solid ScAsO₄·H₂O (structure by analogy). By these energies the crystal can't form from H₂, N₂ and O₂ at 1000 K and 1 bar (−0.71 eV for H, −1.03 eV for N and −1.10 eV for O), so, of the growths that its competing phases allow, the one that needs the least of those gases is taken, whether or not it is the best. These energies put the crystal 19 meV per atom above its competing phases of other formulas, which is within the functional's error, so it is taken as level with them, which narrows the chemical potentials' range or fixes them.", "At a charge of −1 the defect can capture a hole from the valence-band top, which frees 3.17 eV. Its luminescence isn't settled, since its levels aren't, so these numbers are only for information. The atoms then move, by 9.2 amu^½ Å in mass-weighted distance, and give 2.25 eV to phonons, so the emission peaks at 0.92 eV. Of that relaxation, 0.32 eV is the correction for the cell's size, mostly for the ions' polarisation beyond it. The motion and its forces are only those within the cell. By the forces that set off that motion, the phonons' mean energy is 41 meV, and so the Huang–Rhys factor is 54. That makes the band 0.72 eV wide at half its height in the cold, and 0.88 eV at 300 K. The two states' parabolas cross 0.09 eV up, which is the classical barrier to capture without light. Any error in HSE06's gap passes into these energies.", "At a charge of +3, +1, 0, −1, −2, −3 and −5 at least one starting structure didn't settle, or rearranged the whole cell, and is left out. It didn't settle on every site, so a lower one may have been missed. At a charge of −3 or above, the vacancy's holes can bond the anions around it in many ways. So further starting structures brought those anions together, or moved one towards the empty site. The most promising new structures, if any, were also relaxed in r²SCAN, and count where it finds them clearly lower. A still lower one isn't ruled out.", "These further numbers aren't settled. States at a charge of −3 and −5 aren't counted, since the whole cell rearranged. If they are counted, then by r²SCAN's own states, at +3, +2, +1, 0, −1, −2, −3 and −5, (−1/−3) lies 2.11 eV below the conduction-band bottom, and (−3/−5) lies 1.09 eV below the conduction-band bottom.", "The remaining notes are on the crystal's structure and ground state.", "Learned potentials relaxed some other structures of this formula and put them higher, and DFT didn't calculate them, so one may still be lower."], "on_the_method": {"known_error": "This sort of defect wasn't checked systematically, but donors' levels deeper than 0.1 eV were 0.4 eV from measured ones on average, and anion vacancies' 0.6 eV; formation energies were 0.5 eV off for Schottky and Frenkel pairs, nearly all in halides, and a like calculation of neutral oxygen vacancies was 0.8 eV off."}}, "run_times": {"this_property": ["Our DFT code, r²SCAN single point, 2 runs (60 atoms): 6 s (16 k-points) and 25 s (60 k-points) on 16 vCPUs.", "Our DFT code, HSE06 single point (60 atoms, 8 k-points): 3.4 min on 32 vCPUs (Intel Xeon).", "Our DFT code, r²SCAN single point with band energies (60 atoms, 36 k-points, bands at 4 k-points): 23 s on 16 vCPUs (Intel Xeon).", "Our DFT code, r²SCAN DFPT Γ-point phonons, permittivity and Born charges with their ground state (60 atoms, 16 k-points, further k-points of its own for the field's response): 6.0 min on 16 vCPUs (Intel Xeon).", "pydefect, finite-size charge corrections, 52 runs: 2 to 3 s each on 4 vCPUs, summing to 2.0 min.", "Its runs, timed or not, include those on the perfect crystal, and any on an element, but not those behind its hull of competing phases."]}}